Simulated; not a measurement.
{"formula": "SbAs2P", "space_group": "P4mm", "property": "band gap", "method": {"name": "HSE06, without phonons or spin–orbit coupling, but for the values that name the coupling", "program": "dft", "known_error": "In our tests HSE06 closed several narrow gaps, of up to 0.3 eV, and an optical one of 0.75 eV. A zero can also be false where the real crystal has a lower symmetry."}, "structure": {"cell": {"a": 3.928, "c": 5.739}, "sites": [["Sb", "1a", 0, 0, 0], ["As", "1a", 0, 0, 0.4613], ["As", "1b", 0.5, 0.5, 0.5196], ["P", "1b", 0.5, 0.5, 0.9273]], "relaxed_in": "r²SCAN", "starting_structure": "a calculated one from the Alexandria database"}, "values": {"band_gap_eV": 0.0, "band_gap_with_spin_orbit_eV": 0.0}, "ground_state": {"method": "r²SCAN", "program": "dft", "energy_above_hull_meV_per_atom": 119, "band_gap_eV": 0.0, "band_gap_with_spin_orbit_eV": 0.0, "magnetic_order": "none"}, "notes_on_the_results": {"notes": ["The valence and conduction bands overlap, by at least 0.55 eV.", "When HSE06 is made self-consistent with spin–orbit coupling, any gap is still under 0.05 eV."]}, "run_times": {"this_property": ["HSE06 single point with band energies (4 atoms, 245 k-points, bands at 10 k-points): 19 s on 16 vCPUs (Intel Xeon).", "HSE06+SOC single point with band energies (4 atoms, 245 k-points, bands at 2 k-points): 2.4 min on 16 vCPUs (Intel Xeon).", "Together these used 43 vCPU-minutes."]}}